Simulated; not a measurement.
{"formula": "MgCd4O5", "space_group": "I4/mmm", "property": "refractive index and optical absorption", "method": {"name": "r²SCAN by independent particles, moved to HSE06's gap, without excitons, local fields, phonons or spin–orbit coupling", "program": "dft", "known_error": "In our tests on 54 crystals with direct gaps over 1.2 eV, it missed the refractive index measured below the gap by 3% on average, while Abbe numbers were about a quarter too high, and absorption near the edge was often only half the measured."}, "notes": ["The onsets share the error of HSE06's gap. In our tests on 31 oxides and halides of Zn, Cd, Ga, In, Ge, Sn or Sb, HSE06's gap was nearly always narrower than the measured one, by 0.55 eV on average.", "The remaining notes are on the crystal's structure and ground state.", "Another structure of this formula, one from Alexandria in space group I4/m, lies 15 meV per atom below the crystal.", "The gap of an oxide of Zn, Cd, In or tetravalent Sn in r²SCAN is often half the real one."], "values": {"refractive_index_at_long_wavelengths": 2.17, "electronic_permittivity": 4.7, "refractive_index_at_589_nm": 2.31, "refractive_index_at_589_nm_by_polarisation": {"across c": 2.33, "along c": 2.29}, "birefringence_at_long_wavelengths": 0.016, "birefringence_at_589_nm": 0.037, "abbe_number": null, "onset_of_direct_absorption_at_1_per_μm_eV": 2.3, "onset_above_band_gap_eV": 1.13, "onset_of_direct_absorption_at_10_per_μm_eV": 3.2, "direct_absorption_at_589_nm_per_μm": 0, "efficiency_of_an_ideal_solar_cell_0.5_μm_thick_by_direct_absorption_percent": 6.5}, "structure": {"cell": {"a": 3.281, "c": 23.119}, "sites": [["Mg", "2a", 0, 0, 0], ["Cd", "4e", 0, 0, 0.1977], ["Cd", "4e", 0, 0, 0.4029], ["O", "2b", 0, 0, 0.5], ["O", "4e", 0, 0, 0.0924], ["O", "4e", 0, 0, 0.3008]], "relaxed_in": "r²SCAN", "starting_structure": "a calculated one from the Alexandria database"}, "ground_state": {"method": "r²SCAN", "program": "dft", "energy_above_hull_meV_per_atom": 60, "magnetic_order": "none"}, "notes_on_the_results": {"notes": ["Every transition is moved up by 0.81 eV, which makes the least direct gap 2.25 eV, as in HSE06. The band gap in HSE06 is 1.17 eV, and without phonons nothing is absorbed between the two.", "The transition across r²SCAN's least direct gap, at Γ, is allowed: its Kane energy 2|p|²/m is 2.13 eV, as a mean over polarisations (3.2 across c and 0.00 along c). That is summed over the 2 transitions within about 0.03 eV of the lowest.", "Some polarisation reaches 1 per μm at 2.27 eV, and at 2.67 eV all of them do, a spread of 0.39 eV. By axis, it is first reached at 2.27 eV across c and 2.67 eV along c.", "Up to 9 eV, the mean ε₂, smoothed, has peaks of 3.2 at 6.6 eV and 3.8 at 8.2 eV.", "The mean index rises by 0.1276 from 656 to 486 nm, for an Abbe number of 10.3, which doesn't count, since the crystal absorbs at or near those wavelengths.", "Sunlight (AM1.5G) offers 41.4 mA/cm² above the band gap of 1.17 eV, of which a film 500 nm thick on a mirror, with no reflection at its front, absorbs 8.5 by direct transitions. With only the radiative loss of a perfect absorber with that gap, a film's efficiency would be 6.5%. With so indirect a gap a real film also absorbs with a phonon's help, as silicon does, and could be far more efficient."]}, "run_times": {"this_property": ["HSE06 single point with band energies, 2 runs (10 atoms, 144 k-points): 27 s (bands at 1 k-point) and 30 s (bands at 3 k-points) on 16 vCPUs (AMD EPYC).", "r²SCAN single point with independent-particle optics, 2 runs (10 atoms, 256 k-points): 13 s (1 k-point for the optics, 14 empty bands) and 3.1 min (29 empty bands) on 4 vCPUs (AMD EPYC).", "Together these used 29 vCPU-minutes."]}}